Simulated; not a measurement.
{"formula": "CrV3Se6", "space_group": "R3", "property": "Bader charges", "method": {"name": "r²SCAN, with Bader's analysis of the density", "program": "our DFT code", "known_error": "In our tests on over 100 crystals, our DFT code's and VASP's mean charges of an element differed by 0.01 e in the median, and by about 0.3 e at most, in perchlorates, where our DFT code's match a calculation with all the electrons."}, "notes": ["A Bader charge is not an oxidation state: in a salt it's usually smaller, and in an alloy it also counts how the atoms share the space.", "Our own script averages the atoms' charges, and gives any maximum of the density on a bond between two like atoms of a non-metal or metalloid to those atoms.", "Electrons between the atoms, as in an electride, count as an atom's unless the density has a maximum there.", "The remaining notes are on the crystal's structure and ground state.", "Without a U, r²SCAN can turn an insulating sulfide or selenide with moments into a metal, as r²SCAN did GaV₄S₈ in our tests, though most such metals had no gap in HSE06 either.", "r²SCAN can give a metal moments that are too large, or that the real one lacks, and can choose the wrong order."], "caution": "The crystal's structure or ground state is in some doubt; see the notes after the results.", "values": {"mean_charges_e": {"Cr": 1.23, "V": 1.37, "Se": -0.89}, "mean_basin_volumes_Å3": {"Cr": 10.9, "V": 10.6, "Se": 26.4}}, "structure": {"cell": {"a": 6.403, "c": 17.006}, "sites": [["Cr", "3a", 0, 0, 0], ["V", "3a", 0, 0, 0.18], ["V", "3a", 0, 0, 0.5029], ["V", "3a", 0, 0, 0.6815], ["Se", "9b", 0.0133, 0.3439, 0.2608], ["Se", "9b", 0.0132, 0.6685, 0.7601]], "relaxed_in": "r²SCAN", "starting_structure": "a calculated one from the Alexandria database"}, "ground_state": {"method": "r²SCAN", "program": "our DFT code", "energy_above_hull_meV_per_atom": 53, "magnetic_order": "ferromagnetic"}, "notes_on_the_results": {"notes": ["The remaining notes are on the crystal's structure and ground state.", "The V ions lie on a symmetry axis and, by a rough count from the net moment, may have their d level partly filled, and no run started from a Jahn–Teller distortion that alternates from ion to ion. So r²SCAN could have missed a gap that needs such a distortion, or an order of the orbitals or charges."]}, "run_times": {"this_property": ["Our DFT code, r²SCAN single point with Bader charges (10 atoms, 448 k-points, spin-polarised): 78 s on 16 vCPUs (Intel Xeon)."]}}